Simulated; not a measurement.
{"formula": "SmCu2Sn2", "space_group": "P4/nmm", "property": "Mössbauer parameters", "of": {"nucleus": "119Sn"}, "method": {"name": "r²SCAN", "program": "our DFT code", "known_error": "In our tests its isomer shifts missed 27 measured ones by 0.12 mm/s on average, and its splittings were typically a quarter off, and too large for tin(II)."}, "notes": ["The parameters are for atoms at rest. Velocities are for the γ ray of 23.87 keV. The splitting has the sign of eQVzz, for the excited level's tabulated quadrupole moment Q of −132 mb (Stone, IAEA, INDC(NDS)-0833, 2021). A site's number counts its element's sites in the structure's order.", "The isomer shift is against CaSnO₃ or SnO₂, from the density at the nucleus by a straight line that is fitted to the measured shifts of 27 sites. How well it ranks similar crystals hasn't been tested. Any hyperfine field from the 4f moments of Sm is left out.", "Spin–orbit coupling is left out, which can move the gradients at and beside Sn. In our tests it moved some heavy elements' by next to nothing, and Bi's in Bi₂Se₃ by over half.", "The remaining notes are on the crystal's structure and ground state.", "Sm is calculated as trivalent, with its 4f electrons held in the core, so their moment and levels are left out. Its PAW file is pslibrary's, regenerated with an added f projector that was set by agreement with VASP.", "r²SCAN puts grey tin, the reference for Sn, about 0.1 eV per atom too far below white tin, the metal (against the real difference in Mehl et al., arXiv:2010.07168). So a metal's formation energy can be about 0.1 eV too high for each Sn atom, as our fit to measured intermetallics also finds, with a wide scatter. That changes its energy above the hull only where elemental Sn is a competing phase.", "The ground state's values with spin–orbit coupling are our DFT code's without it, plus the changes that VASP finds in r²SCAN, since our DFT code can't add it with our PAW files that hold 4f electrons in the core."], "caution": "The crystal's structure or ground state is in some doubt; see the notes after the results.", "values": {"sites": {"Sn1": {"isomer_shift_mm_per_s": 1.91, "quadrupole_splitting_mm_per_s": 1.3, "Vzz_1e21_V_per_m2": -15.7, "asymmetry": 0, "Vzz_axis": "along c"}, "Sn2": {"isomer_shift_mm_per_s": 1.64, "quadrupole_splitting_mm_per_s": -0.07}}, "mean_isomer_shift_mm_per_s": 1.77}, "structure": {"origin_choice": 2, "cell": {"a": 4.412, "c": 10.563}, "sites": [["Sm", "2c", 0.25, 0.25, 0.2371], ["Cu", "2a", 0.75, 0.25, 0], ["Cu", "2c", 0.25, 0.25, 0.6364], ["Sn", "2b", 0.75, 0.25, 0.5], ["Sn", "2c", 0.25, 0.25, 0.8728]], "relaxed_in": "r²SCAN", "starting_structure": "a calculated one from the Materials Project"}, "ground_state": {"method": "r²SCAN", "program": "our DFT code", "energy_above_hull_meV_per_atom": 4, "magnetic_order_without_4f_moments": "none"}, "notes_on_the_results": {"notes": ["At Sn2, a coarser mesh of k-points changes the quadrupole splitting by 0.02 mm/s.", "So its gradient, in 10²¹ V/m², isn't given as a value: Vzz = +0.87 along c (towards a neighbouring Cu) and η = 0.", "By Löwdin's projections, Sn1's valence shell holds 1.46 s and 3.01 p electrons, of which the p orbital along the axis of Vzz holds 1.19 electrons, and the two across it 0.91 each on average; Sn2's valence shell holds 1.43 s and 3.39 p electrons, of which the p orbital along the axis of Vzz holds 1.12 electrons, and the two across it 1.13 each on average. These counts move charge from anions to cations, so they compare only between sites with like neighbours, and to about 0.03 electron. In our tests such counts followed large changes of a gradient, but not always those of about 10%. In a few test crystals an s electron was worth about +3.6 mm/s of shift, and a p electron −0.4.", "The remaining notes are on the crystal's structure and ground state.", "Learned potentials relaxed some other structures of this formula and put them higher, and DFT didn't calculate them, so one may still be lower."]}, "run_times": {"this_property": ["Our DFT code, r²SCAN single point with electric field gradients, 2 runs (10 atoms): 15 s (968 k-points) and 24 s (1,960 k-points) on 16 vCPUs (AMD EPYC).", "Our DFT code, r²SCAN single point (10 atoms, 432 k-points): 37 s on 4 vCPUs (AMD EPYC).", "Together these used 13 vCPU-minutes."]}}